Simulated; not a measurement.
{"formula": "Ce2Ru2Sn", "space_group": "Cmmm", "property": "plasma frequency and Fermi velocity", "method": {"name": "r²SCAN", "program": "The DFT code and BoltzTraP2 26.3.1", "known_error": "In our tests on 28 metals, its plasma frequencies missed the measured ones by 13% in the median and were mostly too high, most of all in the magnets Fe and FeSn, at 1.7 and 2.6 times the measured."}, "notes": ["BoltzTraP2 interpolated the bands from 2008 irreducible k-points. The sums over the Fermi surface are at 300 K, without spin–orbit coupling. The plasma frequency is Drude's, unscreened. All electrons are taken to have one mean free path λ, which isn't calculated. Correlations that make electrons heavier are left out.", "Where Ce's 4f states lie at the Fermi level, their correlation can make the real velocity and plasma frequency far lower.", "The remaining notes are on the crystal's structure and ground state.", "r²SCAN leaves the 4f electron of trivalent Ce at the Fermi level, which can make an insulator a metal. A partly filled 4f shell has several states in r²SCAN, and a calculation can end in one that is up to 0.1 eV per atom above the lowest."], "structure": {"cell": {"a": 3.808, "b": 15.45, "c": 3.742}, "sites": [["Ce", "4i", 0, 0.1457, 0], ["Ru", "4j", 0, 0.3244, 0.5], ["Sn", "2c", 0.5, 0, 0.5]], "relaxed_in": "r²SCAN", "starting_structure": "a calculated one from the Alexandria database"}, "values": {"plasma_frequency_eV": 2.83, "rms_fermi_velocity_1e5_m_per_s": 3.13, "resistivity_times_mean_free_path_1e-16_ohm_m2": 21.1, "lowest_plasma_frequency_eV": 1.98, "highest_plasma_frequency_eV": 3.25, "resistivity_times_mean_free_path_along_best_axis_1e-16_ohm_m2": 16.8, "resistivity_times_mean_free_path_along_worst_axis_1e-16_ohm_m2": 35.9}, "ground_state": {"method": "r²SCAN", "program": "dft", "energy_above_hull_meV_per_atom": 64, "magnetic_order": "none"}, "notes_on_the_results": {"notes": ["The plasma frequency is 3.25 eV along c, 3.11 along a and 1.98 along b, with a root mean square of 2.83. On their own k-mesh, these sums have 0.69 states per eV and atom at the Fermi level.", "The resistivity times λ is 16.8 × 10⁻¹⁶ Ω m² along c, 18.2 along a and 35.9 along b, with a harmonic mean of 21.1."]}, "run_times": {"this_property": ["r²SCAN single point with band energies, 5 runs (5 atoms, 432 k-points): from 15 s (bands at 290 k-points) to 32 s (bands at 320 k-points) on 4 vCPUs (Intel Xeon), summing to 1.7 min.", "r²SCAN single point with band energies, 2 runs (5 atoms, 432 k-points): 10 s (bands at 791 k-points) and 19 s (bands at 2,008 k-points) on 16 vCPUs (Intel Xeon).", "BoltzTraP2, band interpolation and Boltzmann transport, 4 runs (5 atoms, 5 bands): from 4 s (128 irreducible k-points) to 24 s (2,008 irreducible k-points) on 4 vCPUs (AMD EPYC), summing to 39 s.", "Together these used 17 vCPU-minutes."]}}